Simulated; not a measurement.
{"formula": "TiCoCuSn", "space_group": "F-43m", "property": "orbital make-up of the electronic states", "method": {"name": "r²SCAN, with Löwdin's projections of the states", "program": "our DFT code", "known_error": "In our tests on 61 crystals, our DFT code and VASP agreed within 0.05 eV on a centre and 1 point on a share nine times in ten, but another choice of orbitals often changes a share by 10 to 60% of itself, and typically moves a centre by 0.1 eV, or by 0.3 for an early metal's d and 0.7 for a metal's p."}, "notes": ["Our DFT code projects the states on free atoms' orbitals, made orthogonal by Löwdin's method, and our own script averages over energy, so counts and shares are approximate.", "A shell's centre is the mean energy of the middle 80% of its filled states, over all its element's atoms, and its marks are the means around their 10% and 90% points. Its count includes its share of the bonds, so a formally empty shell has one too.", "Energies are from the valence-band top, and states are counted down to −12 eV, or −17 for Ti 3d, Sn 5s and Sn 5p. A shell may have gaps between its marks, so its centre is a mean and needn't be a level. Weight in a distant band can pull a mark far out, and the centre too.", "The shares of the highest filled and the lowest empty state are means over any states that are degenerate with them. Those within 0.3 eV can differ, since a flatter band nearby can outweigh that state.", "The rest of the states lies in shells that aren't named, such as most elements' outer s, or in no orbital, as between the atoms. Most metals' empty p shells aren't projected on, so their neighbours' counts and shares take in part of that weight.", "These states are calculated without spin–orbit coupling, which would split Sn 5p.", "The remaining notes are on the crystal's structure and ground state.", "r²SCAN puts the magnetic metals Cr, Fe and Co too low in energy beside many of their compounds, so one that has been made can seem unstable, most of all where that element is among its competing phases.", "r²SCAN can choose the wrong magnetic order, or give one to a crystal that really has none."], "caution": "The crystal's structure or ground state is in some doubt; see the notes after the results.", "structure": {"cell": {"a": 6.112}, "sites": [["Ti", "4a", 0, 0, 0], ["Co", "4c", 0.25, 0.25, 0.25], ["Cu", "4d", 0.75, 0.75, 0.75], ["Sn", "4b", 0.5, 0.5, 0.5]], "relaxed_in": "r²SCAN", "starting_structure": "a calculated one from the Open Quantum Materials Database"}, "values": {"filled_shells": {"Ti 3d": {"electrons_per_atom": 3.0, "centre_eV": -2.1, "lower_mark_eV": -5.2, "upper_mark_eV": -0.3}, "Co 3d": {"electrons_per_atom": 8.0, "centre_eV": -1.88, "lower_mark_eV": -3.5, "upper_mark_eV": -0.7}, "Cu 3d": {"electrons_per_atom": 9.7, "centre_eV": -3.79, "lower_mark_eV": -4.7, "upper_mark_eV": -2.5}, "Sn 5s": {"electrons_per_atom": 1.3, "centre_eV": -8.98, "lower_mark_eV": -10.4, "upper_mark_eV": -4.7}, "Sn 5p": {"electrons_per_atom": 3.4, "centre_eV": -4.14, "lower_mark_eV": -6.3, "upper_mark_eV": -1.3}}, "shares_within_0.3_eV_of_the_valence_band_top_percent": {"Co 3d": 39, "Ti 3d": 35, "Sn 5p": 10, "Cu 3d": 9, "the rest": 6}, "shares_within_0.3_eV_of_the_conduction_band_bottom_percent": {"Co 3d": 48, "Ti 3d": 33, "Sn 5p": 6, "Cu 3d": 2, "Sn 5s": 1, "the rest": 10}, "shares_of_the_highest_filled_state_percent": {"Co 3d": 63, "Ti 3d": 19, "Sn 5p": 8, "Cu 3d": 5, "the rest": 5}, "shares_of_the_lowest_empty_state_percent": {"Ti 3d": 45, "Co 3d": 25, "Sn 5p": 8, "Cu 3d": 3, "Sn 5s": 1, "the rest": 17}}, "ground_state": {"method": "r²SCAN", "program": "our DFT code", "energy_above_hull_meV_per_atom": 85, "magnetic_order": "antiferromagnetic"}, "notes_on_the_results": {"notes": ["The remaining notes are on the crystal's structure and ground state.", "In its magnetic order, a distortion strains the crystal by up to 0.3% and shifts atoms by up to 0.01 Å, which is averaged out in the structure that is given.", "Calculated moments can open a gap as narrow as this crystal's in one that is really a metal, as r²SCAN's do in TaSe₂, though a real gap may also be wider."]}, "run_times": {"this_property": ["Our DFT code, r²SCAN single point with density of states (8 atoms, 8×8×8 k-mesh, 15×15×15 k-mesh for the density of states, spin-polarised): 79 s on 16 vCPUs (AMD EPYC)."]}}